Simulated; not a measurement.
{"property": "energy of a planar fault", "host": "WSi2", "host_structure": "C11b", "fault": "stacking fault on (1 1 0), with a shift of 1/4[1 -1 1]", "condition": "−2% of biaxial strain", "series": ["The stacking fault on (1 1 0), with a shift of 1/4[1 -1 1] in C11b WSi2, by biaxial strain"], "definition": "The energy is the excess over the perfect crystal, for each unit of the fault's area. The strain lies in the fault's plane, and the crystal is free along the normal.", "method": "r²SCAN, with plane waves and PAW, in a periodic cell of 33 atoms with no vacuum, and one fault in its 25 Å. Its structure was searched for in the unstrained neutral crystal. The learned potential PET-MAD relaxed 4 shaken starts, and 4 in cells doubled in the plane. r²SCAN relaxed the ideal structure, the potential's lowest and a shake of the best, with the atoms and the cell's third vector free. No atom was added or removed. The best was then shaken and relaxed again with the biaxial strain, so a quite different form that this favours would be missed. The plane waves faded out smoothly about a cutoff of 330 eV, with Gaussian smearing of 0.2 eV, and energies are taken to zero width. It was relaxed on 9×9×2 (generalised) k-points, and its energy is on 18×18×4 (generalised). The DFT code's search for lower electronic states ran on each final structure, on the coarser mesh, and included magnetic ones. PBEsol, RPBE and LDA repeated it as single points on r²SCAN's structures, at 330, 330 and 330 eV. The structures were scaled by 0.999 for PBEsol, 1.011 for RPBE and 0.993 for LDA, which brings the pure host to that functional's own volume. There is no spin–orbit coupling, and no vibration or temperature. Neighbours are listed out to 3.15 Å, or to 1.22 times the nearest one's distance if that is more.", "known_errors": "This method missed its check against measurements. On 15 faults in eight ordered metals the median error was 41% (57 mJ/m²), 13 were too high, seven of them twofold or more, and only 52 of 75 pairs were in the right order. Cells half as long again moved 14 faults' energies by 1.2 mJ/m² (0.5%) on average, and at most by 9 (2.5%). A search with about three times the starts changed none of 19 boundaries drawn at random. A metal's expansion is an estimate, corrected by the finer mesh's stress and a guessed stiffness, and can differ by 0.05 Å from its relaxed structure's. The effect of strain or of carriers hasn't been checked against measurements.", "fault_energy_mJ_per_m2": {"r2SCAN": 578, "PBEsol": 531, "RPBE": 522, "LDA": 536}, "agreement": "The methods agree on the sign. They span 56, or 10% of their mean size.", "at_the_fault_r2SCAN": {"energy_for_each_cell_of_the_plane_meV": 614.0, "area_of_that_cell_ang2": 17.02, "on_the_coarser_mesh_mJ_per_m2": 576, "expansion_along_the_normal_ang": -0.02, "nearest_inequivalent_atoms": [{"element": "Si", "height_ang": -1.13, "neighbours_ang": "1 Si at 2.542, 1 W at 2.545, 1 W at 2.557, 1 Si at 2.558, 1 W at 2.576, 1 Si at 2.579, 1 Si at 2.592, 1 W at 2.609, 1 Si at 2.619, 1 W at 2.619", "bader_charge_e": -0.01}, {"element": "W", "height_ang": 1.13, "neighbours_ang": "2 Si at 2.545, 2 Si at 2.557, 2 Si at 2.576, 4 Si at 2.609", "bader_charge_e": -0.02}, {"element": "W", "height_ang": 3.41, "neighbours_ang": "4 Si at 2.558, 2 Si at 2.564, 2 Si at 2.614, 2 Si at 2.619", "bader_charge_e": 0.02}, {"element": "Si", "height_ang": 3.41, "neighbours_ang": "1 Si at 2.536, 2 W at 2.558, 1 W at 2.564, 1 Si at 2.566, 1 Si at 2.576, 2 W at 2.609, 1 Si at 2.619, 1 Si at 2.626", "bader_charge_e": -0.01}]}, "perfect_crystal_r2SCAN": {"space_group": "I4/mmm (139)", "unstrained_cell_to_which_the_indices_refer": {"a_ang": 3.211, "b_ang": 3.211, "c_ang": 7.804, "alpha": 90.0, "beta": 90.0, "gamma": 90.0}, "bulk_modulus_at_fixed_shape_and_sites_GPa": 237, "stress_xx_yy_zz_GPa_tension_positive": [-14.1, -13.3, 0.0], "atoms": [{"element": "W", "neighbours_ang": "2 Si at 2.556, 4 Si at 2.561, 4 Si at 2.614", "bader_charge_e": 0.02}, {"element": "Si", "neighbours_ang": "1 Si at 2.535, 1 W at 2.556, 2 W at 2.561, 2 Si at 2.572, 2 W at 2.614, 2 Si at 2.624", "bader_charge_e": -0.01}]}, "structure_r2SCAN": {"space_group": "C2/m (12)", "cell_ang": [[4.424, 0.0, 0.0], [2.185, 3.847, 0.0], [-2.212, 0.0, 25.12]], "atoms_ang": ["W 3.307 1.925 1.167", "Si 1.097 0.639 1.166", "Si 5.516 3.211 1.166", "W 0.002 0.002 3.453", "Si 4.401 2.562 3.452", "Si 2.212 1.288 3.452", "W 3.307 1.925 5.742", "Si 1.095 0.638 5.737", "Si 5.518 3.212 5.737", "W 0.002 0.002 8.025", "Si 4.401 2.565 8.023", "Si 2.212 1.285 8.023", "W 3.307 1.925 10.303", "Si 1.113 0.636 10.310", "Si 1.077 3.214 10.310", "W 1.095 1.925 12.578", "Si 3.325 0.636 12.571", "Si 3.289 3.214 12.571", "W 2.214 0.002 14.856", "Si 2.189 2.565 14.857", "Si 0.000 1.285 14.857", "W 1.095 1.925 17.138", "Si -1.117 0.638 17.144", "Si 3.306 3.212 17.144", "W 2.214 0.002 19.428", "Si 2.189 2.562 19.429", "Si 0.000 1.288 19.429", "W 1.095 1.925 21.714", "Si -1.115 0.639 21.715", "Si 3.304 3.211 21.715", "W 2.214 0.002 24.000", "Si 2.190 2.562 24.000", "Si -0.001 1.287 24.000"]}, "run_times": ["r²SCAN relaxation of the perfect crystal, in the DFT code (3 atoms): 45 s on 8 vCPUs (AMD EPYC).", "a search of a boundary's structures on the learned potential PET-MAD (33 atoms): 40 s on 16 vCPUs (Intel Xeon).", "r²SCAN relaxation of a fault, with single points of it and of the perfect crystal, in the DFT code (33 atoms): 418 s on 16 vCPUs (AMD EPYC).", "r²SCAN relaxation of a fault under its strain or carriers, with single points of it and of the perfect crystal, in the DFT code (33 atoms): 521 s on 16 vCPUs (AMD EPYC).", "PBEsol search for the perfect crystal's volume, in the DFT code (3 atoms): 11 s on 8 vCPUs (AMD EPYC).", "PBEsol single points on r²SCAN's structures, in the DFT code (33 atoms): 197 s on 16 vCPUs (Intel Xeon).", "RPBE search for the perfect crystal's volume, in the DFT code (3 atoms): 21 s on 8 vCPUs (AMD EPYC).", "RPBE single points on r²SCAN's structures, in the DFT code (33 atoms): 593 s on 16 vCPUs (Intel Xeon).", "LDA search for the perfect crystal's volume, in the DFT code (3 atoms): 15 s on 8 vCPUs (AMD EPYC).", "LDA single points on r²SCAN's structures, in the DFT code (33 atoms): 183 s on 16 vCPUs (Intel Xeon)."]}